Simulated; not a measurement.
{"formula": "CoMn3N4", "space_group": "I-42m", "property": "electric field gradients and quadrupole couplings", "method": {"name": "r²SCAN", "program": "dft", "known_error": "In our tests on 74 crystals, none a known magnet or with a U, 83 quadrupole couplings lay typically 10% from the measured ones, but small ones can be far off, and in four salts with nearly degenerate d orbitals Fe's Mössbauer splittings were mostly 1.6 to 3 times too large."}, "notes": ["The gradients are for atoms at rest. Vzz is the tensor's principal value of largest size. A coupling is the size of eQVzz/h, for the isotope's tabulated quadrupole moment Q (Stone, IAEA, INDC(NDS)-0833, 2021). A site's number counts its element's sites in the structure's order.", "The gradients are those of the magnetic state, whose order, uneven filling of the orbitals or slight distortion can give a site a gradient or an asymmetry that the structure's symmetry forbids. Where it makes a site's atoms differ, the largest is given. An NQR line leaves out the hyperfine field of that order, which would split it.", "The remaining notes are on the crystal's structure and ground state.", "r²SCAN can give a metal moments that are too large, or that the real one lacks, and can choose the wrong order.", "r²SCAN's large moments on Mn made several metals' volumes over 5% too large in our tests.", "r²SCAN puts the magnetic metals Cr, Fe and Co too low in energy beside many of their compounds, so this crystal's energy above the hull may be too high."], "caution": "Some of these results are doubtful; see the notes after them.", "structure": {"cell": {"a": 4.422, "c": 8.905}, "sites": [["Co", "2a", 0, 0, 0], ["Mn", "2b", 0, 0, 0.5], ["Mn", "4d", 0, 0.5, 0.25], ["N", "8i", 0.2526, 0.2526, 0.377]], "relaxed_in": "r²SCAN", "starting_structure": "a calculated one from the Alexandria database"}, "values": {"sites": {"Co": {"Vzz_1e21_V_per_m2": 0.39, "asymmetry": 0.0, "Vzz_axis": "along c", "isotope": "59Co", "quadrupole_coupling_size_MHz": 3.96, "highest_NQR_line_MHz": 0.849}, "Mn1": {"Vzz_1e21_V_per_m2": -1.75, "asymmetry": 0.0, "isotope": "55Mn", "quadrupole_coupling_size_MHz": 13.9, "highest_NQR_line_MHz": 4.18}, "Mn2": {"Vzz_1e21_V_per_m2": 0.6, "asymmetry": 0.0, "isotope": "55Mn", "quadrupole_coupling_size_MHz": 4.75, "highest_NQR_line_MHz": 1.42}, "N": {"Vzz_1e21_V_per_m2": -0.75, "asymmetry": 0.18, "isotope": "14N", "quadrupole_coupling_size_MHz": 0.369, "highest_NQR_line_MHz": 0.294}}}, "ground_state": {"method": "r²SCAN", "program": "dft", "energy_above_hull_meV_per_atom": 93, "magnetic_order": "ferrimagnetic"}, "notes_on_the_results": {"notes": ["By Löwdin's projections, Co's d orbitals hold 7.45 electrons, and dxy + dx²−y² − (dxz + dyz)/2 − dz² is 0.00, with z along the axis of Vzz. These counts move charge from anions to cations, so they compare only between sites with like neighbours, and to about 0.03 electron. A positive imbalance makes Vzz more positive, but uneven p orbitals, which aren't counted, often outweigh it.", "At Mn1, Mn2 and N, a coarser mesh of k-points may change the gradient by up to a quarter, or by 0.04 × 10²¹ V/m² where it is small."]}, "run_times": {"this_property": ["r²SCAN single point with electric field gradients, 2 runs (8 atoms, spin-polarised): 34 s (2,000 k-points) and 69 s (4,800 k-points) on 16 vCPUs (AMD EPYC).", "r²SCAN single point (8 atoms, 1,024 k-points, spin-polarised): 1.7 min on 4 vCPUs (AMD EPYC).", "Together these used 34 vCPU-minutes."]}}